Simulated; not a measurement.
{"formula": "V2RuB2", "space_group": "P4/mbm", "property": "magnetic ground state among collinear orders", "method": {"name": "r²SCAN", "program": "dft", "known_error": "On metals of V to Ni other than oxides and halides in our tests, it told rightly whether a magnet has a net moment or is an antiferromagnet in 82 of 96, made strong magnets' net moments 14% too large on average, and gave moments to 13 of 22 that have no magnetic order. Its competing phases and elements may have used any of our builds. Put on one zero, their energies agreed within 0.13 meV per atom in nine of ten, but about one magnetic run in fifty ended in another state."}, "notes": ["The moments are spins alone, and a site's is that within a sphere whose radius is about 0.4 of its atom's shortest bond.", "The polarisation is averaged over about 0.1 eV.", "Moments that are too large can reverse the polarisation's sign, as they do in iron.", "In our tests r²SCAN made most magnetic metals' net moments too large, a few by over half. A weak moment can be several times too large, and even a large one may not be real."], "caution": "Some of these results are doubtful; see the notes after them.", "values": {"magnetic_order": "ferromagnetic", "kind_of_order_is_decided_in_this_method": false, "net_moment_μB_per_formula_unit": 0.69, "magnetisation_T": 0.16, "site_moments_μB": {"V": 0.25, "Ru": 0.13}, "spin_polarisation_at_fermi_level_percent": 5, "list_of_orders": [{"order": "parallel spins", "energy_meV_per_magnetic_atom": 0}, {"order": "no moments", "energy_meV_per_magnetic_atom": 1.9}]}, "structure": {"cell": {"a": 5.736, "c": 3.02}, "sites": [["V", "4g", 0.1722, 0.6722, 0], ["Ru", "2b", 0, 0, 0.5], ["B", "4h", 0.3882, 0.8882, 0.5]], "relaxed_in": "r²SCAN", "starting_structure": "a calculated one from the Alexandria database"}, "ground_state": {"method": "r²SCAN", "program": "dft", "energy_above_hull_meV_per_atom": 61}, "notes_on_the_results": {"notes": ["By their coarse meshes of k-points, the list's energies can be several meV off.", "The magnetic order is undecided, since the lowest states are too close to rank with confidence. One of them has no moments, and the values are for another. DFT often gives a metal weak moments that the real one lacks, so this one's may not be real.", "This is the lowest state found from seven collinear starts. The list's distances and energies, per V or Ru atom, are from rougher runs with fewer k-points, on the structure relaxed from parallel spins. With the two compared states relaxed and with the full k-points, the best other state lies 1.2 meV per V or Ru atom higher."]}}